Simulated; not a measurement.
{"formula": "Ba2SrMoO6", "space_group": "I4/m", "property": "large polarons", "method": {"name": "r²SCAN, by Fröhlich's model and Feynman's solution of it, from the band masses, the Born charges and the vibrations at Γ", "program": "dft", "known_error": "In our tests on six simple semiconductors and halides, the electrons' coupling lay within 20% of the value that follows from measurements in five (listed by Devreese, arXiv:cond-mat/0004497) and was half of it in CuCl (whose measured phonon we took from memory), and holes, edges of d or f bands and compounds of Pb, Bi or Po weren't tested."}, "notes": ["Masses are in electron masses, at the polar phonons' energy from each band edge, and α is the Fröhlich coupling. The model leaves out short-range forces, which can trap a carrier whatever its α.", "Here k is in the reciprocal vectors of the cell that is given.", "The remaining notes are on the crystal's structure and ground state.", "The gap in r²SCAN is typically 20 to 30% too narrow, by our tests."], "caution": "Some of these results are doubtful; see the notes after them.", "structure": {"cell": {"a": 6.016, "c": 8.695}, "sites": [["Ba", "4d", 0, 0.5, 0.25], ["Sr", "2a", 0, 0, 0], ["Mo", "2b", 0, 0, 0.5], ["O", "4e", 0, 0, 0.2779], ["O", "8h", 0.2266, 0.3344, 0]], "relaxed_in": "r²SCAN", "starting_structure": "a calculated one from the Open Quantum Materials Database"}, "values": {"electron_frohlich_coupling": null, "electron_polaron_binding_meV": null, "electron_polaron_mass_m_e": null, "hole_frohlich_coupling": null, "hole_polaron_binding_meV": null, "hole_polaron_mass_m_e": null, "mean_longitudinal_polar_phonon_meV": null}, "ground_state": {"method": "r²SCAN", "program": "dft", "energy_above_hull_meV_per_atom": 0, "magnetic_order": "none"}, "notes_on_the_results": {"notes": ["A vibration at Γ is too near zero to tell whether the crystal would distort. It lies at 24i cm⁻¹, and its kinetic energy is 81% O and 19% Ba.", "ε∞ is 4.37. What follows is for the undistorted crystal, and leaves out any vibration that stays imaginary with the long wave's own field. By the others, 1/ε∞ − 1/ε₀, as a mean over directions, is 0.196. The longitudinal polar modes that screen most lie between 29 and 87 meV. One mean stands for them only roughly. Of all this, only ε∞ counts as a value.", "Electrons, at the zone-boundary point k = (0.5, 0.5, 0): the conductivity mass is 0.96, and α uses ⟨√m⟩² = 1.0. Summed over the polar modes, α is 3.15, and with a mean phonon of 58 meV the length √(ħ/2mω) is 8.0 Å. The polaron is bound by 192 meV, and its mass is 2.0. By direction and band, the masses run from about 0.71 to 2.2 or more, so one mass stands for them only roughly. Another valley at the zone-boundary point k = (0, 0, 1), 0.10 eV further from the gap, is left out. None of these numbers for the electrons counts as a value, since the crystal may distort.", "Holes, at a point near k = (0.27, 0.01, 0.95): the conductivity mass is 3.9, and α uses ⟨√m⟩² = 5.3. Summed over the polar modes, α is 7.11, and with a mean phonon of 59 meV the length √(ħ/2mω) is 3.5 Å. The polaron is bound by 486 meV, and its mass is 180. With the band's anisotropy, the coupling is taken to add to the polaron's mass as α = 8.58 would in a round band. By direction and band, the masses run from about 2.1 to 13 or more, so one mass stands for them only roughly. The polaron's binding and mass are unsure, since so strongly coupled a carrier may well trap itself and hop, which a large polaron's model doesn't describe. None of these numbers for the holes counts as a value, since the crystal may distort, and since in r²SCAN another valley at the zone-boundary point k = (0.5, 0, 0.5), or a flat stretch of the band, lies within 0.05 eV of their edge, and the model leaves that out."]}, "run_times": {"this_property": ["r²SCAN DFPT Γ-point phonons, permittivity and Born charges with their ground state (10 atoms, 5×5×5 k-mesh, further k-points of its own for the field's response): 38 s on 16 vCPUs (Intel Xeon).", "r²SCAN single point with band energies, 8 runs (10 atoms, 4×4×4 k-mesh): from 7 s (bands at 1 k-point) to 17 s (bands at 91 k-points) on 4 vCPUs (Intel Xeon), summing to 81 s.", "r²SCAN single point with band energies (10 atoms, 4×4×4 k-mesh, bands at 393 k-points): 7 s on 16 vCPUs (AMD EPYC).", "Together these used 17 vCPU-minutes."]}}